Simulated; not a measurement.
{"formula": "Mg8Pd2Si", "space_group": "C2/m", "property": "electric field gradients and quadrupole couplings", "method": {"name": "r²SCAN", "program": "dft", "known_error": "In our tests on 74 crystals, 83 quadrupole couplings of various elements lay typically 10% from the measured ones, and within 25% four times in five, though small ones can be far off."}, "notes": ["The gradients are for atoms at rest. Vzz is the tensor's principal value of largest size. A coupling is the size of eQVzz/h, for the isotope's tabulated quadrupole moment Q (Stone, IAEA, INDC(NDS)-0833, 2021). A site's number counts its element's sites in the structure's order."], "caution": "Some of these results are doubtful; see the notes after them.", "values": {"sites": {"Mg1": {"Vzz_1e21_V_per_m2": 2.21, "asymmetry": 0.08, "Vzz_axis": "at 85° to its shortest bond (to Pd)", "isotope": "25Mg", "quadrupole_coupling_size_MHz": 10.6, "highest_NQR_line_MHz": 3.18}, "Mg2": {"Vzz_1e21_V_per_m2": -0.44, "asymmetry": 0.75, "Vzz_axis": "at 22° to its shortest bond (to Pd)", "isotope": "25Mg", "quadrupole_coupling_size_MHz": 2.1, "highest_NQR_line_MHz": 0.579}, "Mg3": {"Vzz_1e21_V_per_m2": 1.12, "asymmetry": 0.9, "Vzz_axis": "at 70° to its shortest bond (to Pd)", "isotope": "25Mg", "quadrupole_coupling_size_MHz": 5.41, "highest_NQR_line_MHz": 1.45}, "Mg4": {"Vzz_1e21_V_per_m2": -0.86, "asymmetry": 0.39, "Vzz_axis": "towards a neighbouring Pd", "isotope": "25Mg", "quadrupole_coupling_size_MHz": 4.14, "highest_NQR_line_MHz": 1.21}, "Pd": {"Vzz_1e21_V_per_m2": null}, "Si": {"Vzz_1e21_V_per_m2": -1.49, "asymmetry": 0.21}}}, "structure": {"cell": {"a": 15.774, "b": 4.472, "c": 6.482, "beta": 112.6}, "sites": [["Mg", "4i", 0.1047, 0, 0.4456], ["Mg", "4i", 0.1701, 0, 0.9439], ["Mg", "4i", 0.3022, 0, 0.7122], ["Mg", "4i", 0.4766, 0, 0.2361], ["Pd", "4i", 0.3244, 0, 0.3223], ["Si", "2a", 0, 0, 0]], "relaxed_in": "r²SCAN", "starting_structure": "a calculated one from the Alexandria database"}, "ground_state": {"method": "r²SCAN", "program": "dft", "energy_above_hull_meV_per_atom": 53, "magnetic_order": "none"}, "notes_on_the_results": {"notes": ["In 10²¹ V/m², Vzz comes out as −0.97 (asymmetry 0.57) at Pd. That isn't given as a value, since it changes much with the k-points.", "At Si, a coarser mesh of k-points may change the gradient by up to a quarter, or by 0.04 × 10²¹ V/m² where it is small.", "Where the asymmetry is near 1, Vzz's sign and axis say little."]}, "run_times": {"this_property": ["r²SCAN single point with electric field gradients, 2 runs (11 atoms): 10 s (450 k-points) and 16 s (960 k-points) on 16 vCPUs (AMD EPYC)."]}}